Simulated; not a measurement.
{"formula": "Sr3Ga4", "space_group": "Cmcm", "property": "relaxed structure and formation energy", "method": {"name": "r²SCAN", "program": "dft", "known_error": "On alloys and other crystals with few anions or none in our tests, it missed measured formation enthalpies by 0.05 eV per atom and volumes by 1.5% on average. Its competing phases and elements may have used any of our builds. Put on one zero, their energies agreed within 0.13 meV per atom in nine of ten, but about one magnetic run in fifty ended in another state."}, "notes": ["A learned potential took the relaxation's first steps, and DFT finished it. No distortion of lower symmetry was looked for, except any that an order of spins or orbitals brings, so the crystal may be unstable against one.", "The hull is built from a list of measured and predicted phases of these elements, in the same method. Most of those were relaxed by a learned potential and then loosely by DFT, which in a few left the potential's cell as it was.", "The states at the Fermi level are averaged over about 0.1 eV.", "A label such as Sr1 counts that element's sites, in the structure's order.", "The formation energy is relative to fcc Sr (ferromagnetic in r²SCAN, unlike the real metal; the moments lower that metal by about 8 meV per Sr atom) and α-Ga."], "values": {"formation_energy_eV_per_atom": -0.423, "energy_above_hull_meV_per_atom": 122, "cohesive_energy_eV_per_atom": 2.81, "band_gap_eV": 0.0, "states_at_fermi_level_per_eV_per_atom": 0.55, "unenhanced_sommerfeld_coefficient_mJ_per_K2_per_mol_of_atoms": 1.3, "density_g_per_cm3": 4.68, "volume_Å3_per_atom": 27.45, "magnetic_order": "none", "dimensions_of_bonding": 3, "is_polar": false, "nearest_neighbours_Å": {"Ga–Ga": 2.72, "Sr–Ga": 3.27}, "neighbours": {"Sr1": "9 Ga at 3.27 to 3.71 Å and 4 Sr at 3.95 Å", "Sr2": "9 Ga at 3.30 to 3.70 Å and 4 Sr (2 at 3.77 and 2 at 3.95 Å)", "Ga1": "4 Ga at 2.72 Å and 8 Sr (2 at 3.63, 4 at 3.70 and 2 at 3.71 Å) [icosahedron]", "Ga2": "2 Ga at 2.74 Å (117° apart) and 7 Sr (2 at 3.27, 4 at 3.30 and 1 at 3.46 Å)", "Ga3": "4 Ga (2 at 2.72, 1 at 2.74 and 1 at 3.21 Å) and 6 Sr (2 at 3.32, 3 at 3.36 and 1 at 3.40 Å)"}, "lowest_mixture_of_other_formulas": [{"formula": "SrGa2", "space_group": "P6/mmm", "share_of_atoms": 0.524, "formation_energy_eV_per_atom": -0.602, "structure_is_from": "the Materials Project"}, {"formula": "Sr8Ga7", "space_group": "P2_13", "share_of_atoms": 0.476, "formation_energy_eV_per_atom": -0.481, "structure_is_from": "the Materials Project"}], "energy_above_that_mixture_meV_per_atom": 122}, "structure": {"cell": {"a": 4.407, "b": 11.757, "c": 14.835}, "sites": [["Sr", "4c", 0, 0.0141, 0.25], ["Sr", "8f", 0, 0.2812, 0.6003], ["Ga", "4a", 0, 0, 0], ["Ga", "4c", 0, 0.3085, 0.25], ["Ga", "8f", 0, 0.43, 0.0927]], "relaxed_in": "r²SCAN", "before_relaxation": {"source": "a calculated one from the Alexandria database", "space_group": "Cmcm", "cell": {"a": 4.517, "b": 11.822, "c": 14.838}, "sites": [["Sr", "4c", 0, 0.0133, 0.25], ["Sr", "8f", 0, 0.2795, 0.6014], ["Ga", "4a", 0, 0, 0], ["Ga", "4c", 0, 0.3064, 0.25], ["Ga", "8f", 0, 0.4328, 0.0926]]}}, "notes_on_the_results": {"notes": ["Another structure of this formula, one from Alexandria in space group Immm, lies 109 meV per atom below the crystal. That structure has a formation energy of −0.531 eV per atom and 28.8 Å³ per atom, and is listed with 7 atoms in its primitive cell. On its own mesh of k-points, that structure's gap is zero in r²SCAN.", "No lower state came from starting with parallel or opposed spins."]}, "run_times": {"relaxation_and_ground_state": ["The learned potential PET-MAD, first guess at the structure, which DFT may not use (14 atoms): 10 s on 4 vCPUs (AMD EPYC).", "r²SCAN single point, 2 runs (14 atoms): 26 s (96 k-points, light settings) and 40 s (24 k-points, spin-polarised) on 4 vCPUs (Intel Xeon).", "r²SCAN single point, 8 runs: from 12 s (14 atoms, 96 k-points, spin-polarised, light settings) to 40 s (28 atoms, 48 k-points, spin-polarised, light settings) on 16 vCPUs (Intel Xeon), summing to 2.9 min.", "r²SCAN relaxation (14 atoms, 120 k-points, 5 steps): 17 s on 16 vCPUs (Intel Xeon).", "r²SCAN single point with band energies (14 atoms, 180 k-points, bands at 130 k-points): 46 s on 16 vCPUs (Intel Xeon).", "Together these used 69 vCPU-minutes."]}}